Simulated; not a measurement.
{"film": "Co", "face": "Co(0001)", "precursor": "Co(acac)2", "co_reactants": ["O3"], "abbreviations": {"Hacac": "acetylacetone (enol), C5H8O2", "acac": "acetylacetonate, C5H7O2"}, "about": "A calculated cycle of thermal atomic layer deposition (ALD), in growth on one face of the film itself, so it says nothing of nucleation on another material. Its values are calculated, and use a measurement only where they say so. The precursor and the process may never have been tried, and volatility wasn't calculated. * marks an adsorbed species, (g) a gas and (s) a solid. Formulas show which atoms are joined, and no multiple bonds.", "caveat": "In rev-vdW-DF2's tests of this slab with Cl, CO and an adatom, a finer k-mesh than the energies' moved an energy of adsorption by up to 0.02 eV (1.2%), a wider cell (where the site was the same) by 0.01 eV (0.7%), and more held layers by 0.02 eV (0.9%), where the percentages are of those energies' mean size. r²SCAN+rVV10 makes the clean slab a stronger magnet than rev-vdW-DF2 does (1.80 μB an atom against 1.67), and can stand apart on it: counted from CH₄ and H₂, it puts a C atom 0.67 eV higher, against at most 0.13 on the pure metals without spin.", "series": ["Thermal ALD on Co(0001) with O3, in which the metal's precursor changes", "Thermal ALD on Co(0001) from Co(acac)2, in which the co-reactant changes", "Thermal ALD from Co(acac)2 and O3, in which the film or its face changes"], "conditions": "Co(acac)2 at 10 Pa for 2 s, then O3 at 100 Pa for 10 s, each followed by 5 s in vacuum.", "method": {"slab": "The slab was cut from the crystal at rev-vdW-DF2's lattice (a = 2.478, c = 4.003 Å), and is 6.0 Å thick, with its lowest 50% of atoms held. It's a magnet in rev-vdW-DF2, with up to 1.7 μB on an atom, and the learned potentials that proposed its structures take no spin.", "dft": "Plane-wave PAW DFT in our DFT code. Each adsorbed fragment and each step was calculated alone on a slab about 11 to 14 Å wide. Learned potentials proposed poses and paths, and rev-vdW-DF2 gave the structures and the adsorbates' harmonic vibrations. r²SCAN+rVV10, optB88-vdW and RPBE are single points on those. optB88-vdW is close kin to rev-vdW-DF2, so their agreement shows little. RPBE has no dispersion, and can leave a molecule unbound on those structures, which acts as a false barrier to its landing, so its kinetics means little for bulky precursors.", "network": "The steps were listed by rule: the loss of each ligand, the scissions of small fragments, chosen transfers of H and of ligands, and the ways to volatile products. A step outside that list may be faster. A metal complex or silane that any of our cycles doses is taken only in the pose in which it lands, even where a step makes it on the face. Some have a form that is lower by 0.2 to about 2 eV, so such a step can be far too slow. A larger ligand breaks down only by the one or two routes that a rough search with the learned potential PET-MAD found easiest, and takes H in one order. That choice matters: for one Ru precursor, adding other cycles' carbon fragments cut the growth 7 to 600 times, and the precursor's own deposition thousands of times.", "rates": "Harmonic transition-state theory, on the adsorbates' own modes less a saddle's lowest, with those under 50 cm⁻¹ raised to that, and ideal gases with their full entropy. There's no tunnelling, and equivalent paths count once. Diffusion and a molecule's landing in its adsorbed state are assumed to have no barrier. An atom joins or leaves a solid, with no barrier, as a bare adatom. On a flat face a lone one usually lies well above the solid, so the last ligand may leave more easily at a real step or island. A metal atom can also do so with one of the face's O, as at a kink, and in a further run with one halogen. Either can give etching, which may or may not be real. Where DFT's layers of a compound film's own elements, or of Al or Zn, gather into islands, atoms also pass straight between those and the solids, which can speed etching as well as growth, though a step's values are a lone adatom's. Other atoms first have to leave theirs.", "simulation": "Our own mean-field rate equations, with 15 sites a nm² and nothing fitted to measurements, ran from the clean face for up to 100 cycles. Residues can go on building up for thousands, so even a growth that isn't marked as still changing may later fall, or stop. By-products never return, one with a metal, Si or B but no C or H leaves no faster than its vapour pressure in that functional allows (where it isn't also a reactant, and the calculated solids and 100 Pa of O2 can make it up; RPBE's is often many powers of ten above the others', and can give false etching), and the face keeps its structure. In a cycle, residues stay on top and block the face, and a solid that their chemical potentials favour is only noted. The precursor was also run by itself, on the steps that all its cycles on this face share, and once more with its metal's carbides, nitrides, oxides and phosphides free to grow and one atomic layer of the film within reach. Any carbon of its own can also become graphite, with no barrier, in a third such run, and in no other. In those three its own O, and its N except on a nitride, are crowded as its other fragments are. No other solid has a surface of its own, so the model can miss the growth of an oxide that ends a real window. The cycles ended sooner only where they repeated exactly, or were very slow to integrate. Any others are marked as still changing if their deposit varied by over 5% plus 0.005 atoms a nm² in the last 30, unless they swing. A swing's mean can depend on the time steps. Bare foreign adatoms that are under 1e-20 a site name no solid, unless the face also holds islands of them, or bare carbon chains.", "crowding": "A fragment's binding weakens as in DFT's layers of it, or of one with the same two or more atoms other than H, and steeply beyond the densest, which a small cell can make too sharp for a large ligand. Any other, and NH3, is raised by the layer's spreading pressure times its van der Waals footprint, and if it's volatile by at most its binding. Any attraction in DFT's layers is left out, unless single atoms gather into islands. A gas with a calculated vapour pressure counts as volatile above 1e-4 Pa, a sharp switch that can itself start or stop the growth. Only this cycle's own layers lend their curves, so another cycle on this face may crowd the same fragment differently. A molecule that may lie on top of the layer takes almost no room, so one that evaporates slowly can pile up past a layer. A metal complex's saddle is raised as its reactants are, and any other by the mean of its two sides. There are no hydrogen bonds between unlike species, so NH3 and H2O are hindered too much. In 5678 of our rev-vdW-DF2 calculations of a fragment or a saddle in a layer of another, made after this rule was chosen, the mean rise was 0.52 eV, and 0.80 eV by this rule, whose mean error was 0.50 eV (77% of the rises' mean size). 40% of those layers were of O, CO, Cl or F, and 75% on pure metals. A full layer can jam, since a step's products need their whole size in it, which can give a false lack of growth. Growth can be very sensitive to those sizes: making one residue 7% smaller cut one cycle's a hundredfold, and giving fragments that differ only in H their own sizes, in place of one, moved some onsets by over 200 K, in several functionals alike. The model also assumes that H crowds only H, that bare metal atoms crowd only each other, that a co-reactant's own O, N, halogen, Si, B, Al or Zn species crowd only each other (but for O beside a halide or oxide precursor), and that all the rest crowd each other. In DFT's layers those groups do crowd each other. The assumption stands in for a real layer's defects and for reactions on top of it, so the groups' amounts can add up to more than a real face holds. One further run has a single group. Where a layer was calculated in two cells, and its lone fragment binds more strongly in the wider one than in the narrower, that gain is left out, as is any smaller repulsion."}, "checks_against_measurements": ["This model missed our pass mark against published processes (70% of each outcome right, and temperatures within 50 K, better than guessing their median and 75% in order). So did an earlier version, whose cases guided its changes. It ran at its own doses, on flat faces, and is fitted to no case, but wasn't built blind to any. Growth counted, self-limited or not, at any temperature that the paper tried, unless one foreign solid stayed favoured. The figures are rev-vdW-DF2's. Its new cases are too few for a pass. Of 6 processes that grew the metal, it grew it in 3, but all of those are just old cases with one more dose. In 6 that grew an oxide or a nitride, it grew no metal, but nothing else either. For 7 precursors, its temperatures of decomposition were a mean 219 K from the published ones (42% of the absolute temperature; +162 K with its sign), or 120 K (23%; +40 K) if their carbon can become graphite, against 85 K for guessing their median. Many of the published ones are only upper bounds, and one is disputed. On the old cases, which are no test of the changes, it grew the metal in 19 of the 24 that did (RPBE in 4, and rev-vdW-DF2 in 2 if every adsorbate crowds every other), and wrongly in 3 of the 11 that didn't. It was off by 78 K (16%; +58 K) in 18 lowest reported temperatures of growth, against 47 K for guessing, and by 267 K (50%; +255 K) in 8 of decomposition, or 126 K (24%; +37 K) with graphite, against 86 K. Temperatures outside 50 to 650 °C count as those ends, and without graphite 9 of the 15 precursors didn't decompose below 650 °C. Most of the processes that grew the metal burn the ligands of Ru, Rh or Ir, and none confirms the model's growth from a chloride, or of a silicide or an aluminide.", "The model also missed our pass mark on published processes for Co, Cu, Ni, Pt, W and four nitrides, with no silicide or aluminide among them. They were listed beforehand, but the model was then changed after runs on closely related cycles, and a few weren't calculated. In rev-vdW-DF2 it grew the metal in 13 of 15 that did (7 if every adsorbate crowds every other, and 4 in RPBE), though two of those were only a Cu precursor's own decomposition. The count stayed at 13 until more of nitrogen's steps were added, which made it 14, but that came after these results had been seen, so the gain is no test. It grew the metal in just 2 of 12 more that had been set aside as poorer tests. It grew a conducting nitride in 2 of 10 that did, and only from 450 °C. Of 28 that gave an oxide, another nitride or nothing, it wrongly grew the conductor in 11 (4 with that crowding), and nothing in 14. With O₂ or O₃ as the only co-reactant, all 12 processes of Co, Cu, Ni and W really gave oxides, but it gave the metal in 7. It was off by a mean 122 K (23% of the absolute temperature; +89 K with its sign) in 11 lowest reported temperatures of growth, most of all on the nitrides, against 79 K for guessing their median. In 11 temperatures of decomposition, many only bounds and none on Cu or Ni, it was off by 264 K (51%; +264 K), or 135 K (26%; +84 K) with graphite, against 66 K. Those figures count as 650 °C the 2 that didn't grow below that, and the 7 that didn't decompose (1 with graphite).", "Against the tabulated enthalpies of 26 whole reactions of 12 precursors (halides, carbonyls and RuO₄), for each molecule of precursor, the mean absolute error was 1.57 eV (47% of the mean size) in rev-vdW-DF2, 1.59 (47%) in r²SCAN+rVV10, 1.94 (57%) in optB88-vdW and 1.76 (52%) in RPBE. Every one was too far uphill in every method, so the methods' spread doesn't show this error. VASP repeated three of them in all but RPBE, and was a further 0.05 to 0.36 eV uphill (2% to 13% of the error). In rev-vdW-DF2, 93 differences between them of over 0.3 eV (5.1 on average) were 15% off, and 95% had the right sign. So rev-vdW-DF2 missed our pass mark (0.5 eV and 15%). For 3 that burn two precursors' ligands, the mean absolute error was 5.53 eV (8.9% of the mean size) in rev-vdW-DF2, 4.46 (7.1%) in r²SCAN+rVV10, 5.67 (9.1%) in optB88-vdW and 4.88 (7.8%) in RPBE. So rev-vdW-DF2 missed our pass mark (the same).", "Against 15 barriers of small molecules on Ru, Rh, Ir and NiAl, derived from measurements (three are those of functionals that match molecular beams, one of them RPBE), the mean absolute error was 0.41 eV (46% of the mean size) in rev-vdW-DF2, 0.50 (55%) in r²SCAN+rVV10, 0.35 (39%) in optB88-vdW and 0.16 (18%) in RPBE. On average rev-vdW-DF2 put the 7 from the gas 0.56 eV (77%) too low, the 5 splittings on the surface 0.29 eV (31%) too low and the 3 recombinations 0.28 eV (22%) too high. In rev-vdW-DF2, 29 differences between them of over 0.2 eV (0.87 on average) were 58% off, and 86% had the right sign. So rev-vdW-DF2 missed our pass mark (0.2 eV and 25%, with differences under 50% off and 85% right in sign). RPBE met it. Trends between faces are barely tested. No measured case had a halogen, a precursor or a large ligand, or was on Mo or a silicide.", "Against 9 binding energies of H, O and small molecules on Ru, Rh and Ir, derived from measurements, the mean absolute error was 0.33 eV (29% of the mean size) in rev-vdW-DF2, 0.49 (43%) in r²SCAN+rVV10, 0.33 (29%) in optB88-vdW and 0.29 (25%) in RPBE. In rev-vdW-DF2, all of them were too strong. RPBE's error is mostly that of NH₃ and two alkanes, which it binds too weakly or not at all. In rev-vdW-DF2, 7 differences between them of over 0.2 eV (0.61 on average) were 25% off, and 100% had the right sign. So rev-vdW-DF2 missed our pass mark (0.2 eV and 25%, with differences under 50% off and 85% right in sign). Trends between faces are barely tested. No measured case had a halogen, a precursor or a large ligand, or was on Mo or a compound."], "this_network": {"fragments": 72, "steps": {"with a saddle": 124, "with no saddle on their lowest proposed path": 3, "with an estimated top": 6, "dropped, since a fragment of theirs falls apart by itself": 1}, "layers": 11}, "how_steps_are_given": "Each functional's list is the reaction energy and the barrier (electronic, in eV), and log10 of the rate constant per second at 200, 300 and 400 °C. All are for the bare face, and count from reactants that lie apart, so crowding changes them. A rate is the constant times each reactant's coverage, and a landing's is for one site at its dose's pressure. The bonds and the prefactor are rev-vdW-DF2's, and the prefactor goes with the electronic barrier at 300 °C. The lists of fastest steps rank only scissions, chosen transfers and desorption, and not additions or most other reverse steps, which may be faster.", "cycle": {"simulation": "rev-vdW-DF2's at 325 °C", "outcome": "self-limited growth", "its last cycle's balance for each Co atom, to two figures, without traces but with side reactions, which an endless supply of gas can make huge": "Co(acac)2(g) + 6.1e+06 O3(g) → Co(s) + 8.8 CO2(g) + 1.2 CO(g) + 7 H2(g) + 9.2e+06 O2(g)", "route": "One closed route along that cycle's net flows, for one unit of Co. Others run beside it, so its net reaction needn't be the balance.", "net": {"reaction": "Co(acac)2(g) + 16/3 O3(g) → Co(s) + 10 CO2(g) + 7 H2(g)", "electronic energy, and free energy at 200, 300 and 400 °C with each gas at 1 bar, in eV": {"rev-vdW-DF2": [-37.35, -44.92, -46.26, -47.61], "r²SCAN+rVV10": [-38.5, -46.07, -47.41, -48.75], "optB88-vdW": [-37.67, -45.24, -46.58, -47.93], "RPBE": [-38.53, -46.1, -47.44, -48.79]}, "agreement": "The functionals agree on the sign at 300 °C, where they differ by up to 1.18 eV, or 3% of its mean size.", "by_other_methods": {"about": "Enthalpy at 298 K, partly from measurement. The gases and the solid's free atoms are in each method, in Gaussians, with rev-vdW-DF2's vibrations. The atoms condense by their elements' measured enthalpies of sublimation (CRC Handbook, 2000), and a compound forms from its elements in rev-vdW-DF2. It has no spin–orbit coupling, whose lowering of a heavy atom would put deposition further downhill. No rate or simulation uses it. Against the tabulated enthalpies of 12 reductions of gaseous halides and oxides by H₂, the mean absolute error was 0.46 eV (20% of the mean size) in ωB97M-V, 0.55 (23%) in ωB97M(2) and 0.35 (15%) in CCSD(T). So ωB97M-V missed our pass mark (0.5 eV and 15%). On the 26 reactions by which the slabs' methods were checked, the mean absolute error was 0.72 eV (21% of the mean size) in ωB97M-V, 0.85 (25%) in ωB97M(2) and 0.32 (9.4%) in CCSD(T). On the 3 that burn ligands, the mean absolute error was 1.68 eV (2.7% of the mean size) in ωB97M-V, 1.68 (2.7%) in ωB97M(2) and 0.32 (2.1%) in CCSD(T) (on the 1 that gave a value). No scored case had Rh or Ir. The double hybrid ωB97M(2) can break down on Ni and Co complexes: it gives 4.0 eV for Ni(CO)4 → Ni + 4 CO, over twice CCSD(T)'s 1.9. No scored case had Co.", "enthalpy_at_25_°C_eV": {"ωB97M-V": -41.97, "ωB97M(2)": -42.09}}}, "doses": [{"dose": "Co(acac)2", "sum": "Co(acac)2(g) + 4 O* → Co(s) + 4 CO2(g) + 7 H2(g) + 6 C*", "steps": [{"step": "Co(acac)2(g) → Co(acac)2*", "rev-vdW-DF2": [-2.58, 0.0, 3.7, 3.7, 3.6], "r²SCAN+rVV10": [-2.63, 0.0, 3.7, 3.7, 3.6], "optB88-vdW": [-2.51, 0.0, 3.7, 3.7, 3.6], "RPBE": [1.26, 1.26, -17.5, -15.1, -13.5]}, {"step": "Co(acac)2* → Co(CH3C(O)CHC(CH2)O)(acac)* + H*", "rev-vdW-DF2": [-0.37, 0.32, 10.5, 10.9, 11.2], "r²SCAN+rVV10": [-0.37, 0.38, 9.9, 10.4, 10.7], "optB88-vdW": [-0.29, 0.43, 9.4, 10.0, 10.4], "RPBE": [-0.11, 0.6, 7.6, 8.5, 9.1], "bonds_at_the_saddle": "C–H 1.46 Å", "log10_prefactor": 13.7}, {"step": "Co(CH3C(O)CHC(CH2)O)(acac)* → Co(acac)* + CH3C(O)CHC(CH2)O*", "note": "Its lowest proposed path only rose, with no saddle, so the barrier is a lower bound for that path.", "rev-vdW-DF2": [0.42, 0.75, 6.0, 7.2, 8.1], "r²SCAN+rVV10": [0.27, 0.29, 10.9, 11.3, 11.6], "optB88-vdW": [0.57, 0.84, 5.0, 6.5, 7.5], "RPBE": [0.26, 0.73, 6.1, 7.4, 8.2], "log10_prefactor": 13.8}, {"step": "Co(acac)* → Co(CH3C(O)CHC(CH2)O)* + H*", "rev-vdW-DF2": [-0.4, 0.44, 9.1, 9.8, 10.3], "r²SCAN+rVV10": [-0.47, 0.38, 9.8, 10.4, 10.8], "optB88-vdW": [-0.26, 0.45, 9.0, 9.7, 10.2], "RPBE": [-0.11, 0.32, 10.4, 10.9, 11.2], "bonds_at_the_saddle": "C–H 1.44 Å", "log10_prefactor": 13.7}, {"step": "Co(CH3C(O)CHC(CH2)O)* → Co* + CH3C(O)CHC(CH2)O*", "rev-vdW-DF2": [0.38, 0.68, 4.9, 6.2, 7.1], "r²SCAN+rVV10": [0.38, 0.38, 8.3, 9.0, 9.5], "optB88-vdW": [0.34, 0.62, 5.5, 6.7, 7.5], "RPBE": [0.35, 0.68, 4.8, 6.1, 7.0], "bonds_at_the_saddle": "Co–O 2.65 Å", "log10_prefactor": 12.1}, {"step": "CH3C(O)CHC(CH2)O* → CH2C(O)CHC(CH2)O* + H*", "times": "2", "rev-vdW-DF2": [-0.13, 0.78, 6.0, 7.2, 8.1], "r²SCAN+rVV10": [-0.29, 0.96, 4.1, 5.7, 6.8], "optB88-vdW": [-0.01, 0.84, 5.4, 6.7, 7.7], "RPBE": [0.14, 0.9, 4.7, 6.2, 7.2], "bonds_at_the_saddle": "C–H 1.51 Å", "log10_prefactor": 14.1}, {"step": "CH2C(O)CHC(CH2)O* → CH2C(O)CHC(CH)O* + H*", "times": "2", "rev-vdW-DF2": [0.21, 0.79, 6.2, 7.5, 8.4], "r²SCAN+rVV10": [0.13, 0.98, 4.2, 5.8, 7.0], "optB88-vdW": [0.27, 0.86, 5.5, 6.9, 7.8], "RPBE": [0.32, 0.91, 4.9, 6.4, 7.5], "bonds_at_the_saddle": "C–H 1.76 Å", "log10_prefactor": 14.5}, {"step": "CH2C(O)CHC(CH)O* → CH2C(O)CHC(C)O* + H*", "times": "2", "rev-vdW-DF2": [0.07, 0.61, 7.7, 8.7, 9.4], "r²SCAN+rVV10": [0.25, 0.79, 5.8, 7.1, 8.0], "optB88-vdW": [0.12, 0.66, 7.1, 8.2, 9.0], "RPBE": [0.15, 0.7, 6.7, 7.8, 8.7], "bonds_at_the_saddle": "C–H 1.65 Å", "log10_prefactor": 14.0}, {"step": "CH2C(O)CHC(C)O* → CH2C(O)CHCO* + C*", "times": "2", "rev-vdW-DF2": [0.25, 0.93, 4.1, 5.8, 7.0], "r²SCAN+rVV10": [0.81, 1.36, -0.5, 2.0, 3.7], "optB88-vdW": [0.25, 0.93, 4.1, 5.8, 7.0], "RPBE": [0.27, 0.91, 4.3, 6.0, 7.2], "bonds_at_the_saddle": "C–C 2.03 Å", "log10_prefactor": 14.0}, {"step": "CH2C(O)CHCO* → CHC(O)CHCO* + H*", "times": "2", "rev-vdW-DF2": [0.31, 0.81, 6.2, 7.4, 8.3], "r²SCAN+rVV10": [0.56, 1.13, 2.8, 4.6, 5.9], "optB88-vdW": [0.36, 0.87, 5.6, 6.9, 7.9], "RPBE": [0.43, 0.96, 4.6, 6.1, 7.2], "bonds_at_the_saddle": "C–H 1.77 Å", "log10_prefactor": 14.6}, {"step": "CHC(O)CHCO* → OCCHCO* + CH*", "times": "2", "rev-vdW-DF2": [-0.31, 0.33, 9.9, 10.5, 10.9], "r²SCAN+rVV10": [-0.05, 0.34, 9.7, 10.4, 10.8], "optB88-vdW": [-0.33, 0.37, 9.4, 10.1, 10.5], "RPBE": [-0.4, 0.26, 10.6, 11.0, 11.4], "bonds_at_the_saddle": "C–C 1.80 Å", "log10_prefactor": 13.3}, {"step": "OCCHCO* → CHCO* + CO*", "times": "2", "rev-vdW-DF2": [-0.78, 0.45, 9.2, 10.0, 10.6], "r²SCAN+rVV10": [-0.72, 0.51, 8.6, 9.5, 10.1], "optB88-vdW": [-0.73, 0.47, 8.9, 9.8, 10.4], "RPBE": [-0.91, 0.27, 11.1, 11.5, 11.9], "bonds_at_the_saddle": "C–C 1.73 Å", "log10_prefactor": 13.9}, {"step": "CHCO* → CO* + CH*", "times": "2", "rev-vdW-DF2": [-0.47, 0.44, 8.9, 9.7, 10.2], "r²SCAN+rVV10": [-0.01, 0.66, 6.5, 7.7, 8.5], "optB88-vdW": [-0.53, 0.42, 9.1, 9.8, 10.3], "RPBE": [-0.51, 0.37, 9.6, 10.3, 10.7], "bonds_at_the_saddle": "C–C 1.76 Å", "log10_prefactor": 13.5}, {"step": "CO* + O* → CO2*", "times": "4", "rev-vdW-DF2": [1.2, 1.43, -2.2, 0.5, 2.4], "r²SCAN+rVV10": [1.07, 1.16, 0.7, 2.8, 4.4], "optB88-vdW": [1.15, 1.41, -2.0, 0.6, 2.5], "RPBE": [0.49, 1.3, -0.8, 1.6, 3.3], "bonds_at_the_saddle": "O–C 1.59 Å", "log10_prefactor": 13.0}, {"step": "CO2* → CO2(g)", "times": "4", "rev-vdW-DF2": [0.16, 0.16, 12.5, 12.6, 12.7], "r²SCAN+rVV10": [0.23, 0.23, 11.7, 12.0, 12.1], "optB88-vdW": [0.21, 0.21, 11.9, 12.1, 12.3], "RPBE": [-0.07, 0.0, 13.0, 13.1, 13.1], "log10_prefactor": 14.0}, {"step": "CH* → C* + H*", "times": "4", "rev-vdW-DF2": [0.28, 1.03, 3.3, 5.1, 6.3], "r²SCAN+rVV10": [0.4, 1.22, 1.3, 3.4, 4.9], "optB88-vdW": [0.33, 1.09, 2.7, 4.5, 5.9], "RPBE": [0.44, 1.2, 1.6, 3.6, 5.1], "bonds_at_the_saddle": "C–H 1.66 Å", "log10_prefactor": 14.2}, {"step": "2 H* → H2*, with no saddle by assumption", "times": "7", "note": "Many starts of H2* fell apart as they relaxed on the learned potential PET-MAD, so the simulation lets it split and rejoin with no saddle, beside any path that has one. DFT didn't test that.", "reaction_energy_eV": {"rev-vdW-DF2": 0.81, "r²SCAN+rVV10": 0.94, "optB88-vdW": 0.78, "RPBE": 0.78}}, {"step": "H2* → H2(g)", "times": "7", "rev-vdW-DF2": [0.29, 0.29, 11.6, 12.0, 12.3], "r²SCAN+rVV10": [0.34, 0.34, 11.0, 11.6, 11.9], "optB88-vdW": [0.22, 0.22, 12.4, 12.7, 12.9], "RPBE": [0.02, 0.02, 13.0, 13.1, 13.1], "log10_prefactor": 14.6}, {"step": "Co* → Co(s)", "reaction_energy_eV": {"rev-vdW-DF2": -1.03, "r²SCAN+rVV10": -0.95, "optB88-vdW": -0.98, "RPBE": -0.94}}]}, {"dose": "O3", "sum": "16/3 O3(g) + 6 C* → 6 CO2(g) + 4 O*", "steps": [{"step": "O3(g) → 3 O*", "times": "16/3", "note": "No minimum was found for O3*, whose pieces stand for it.", "rev-vdW-DF2": [-9.59, 0.0, 5.1, 5.0, 5.0], "r²SCAN+rVV10": [-10.3, 0.0, 5.1, 5.0, 5.0], "optB88-vdW": [-9.73, 0.0, 5.1, 5.0, 5.0], "RPBE": [-8.24, 0.0, 5.1, 5.0, 5.0]}, {"step": "C* + O* → CO*", "times": "6", "rev-vdW-DF2": [-0.54, 1.74, -5.0, -1.8, 0.5], "r²SCAN+rVV10": [-0.79, 1.6, -3.5, -0.6, 1.5], "optB88-vdW": [-0.55, 1.76, -5.2, -1.9, 0.4], "RPBE": [-0.97, 1.66, -4.1, -1.0, 1.1], "bonds_at_the_saddle": "C–O 1.80 Å", "log10_prefactor": 13.5}, {"step": "CO* + O* → CO2*", "times": "6", "values": "as above"}, {"step": "CO2* → CO2(g)", "times": "6", "values": "as above"}]}]}, "competing_reactions": {"fastest_steps_of_each_reactant_and_ligand": {"Co(acac)2*": [{"step": "Co(acac)2* → Co(CH3C(O)CHC(CH2)O)(acac)* + H*", "values": "as above"}, {"step": "Co(acac)2* + O* → Co(CH3C(O)CHC(CH2)O)(acac)* + OH*", "rev-vdW-DF2": [-0.06, 0.8, 5.3, 6.5, 7.4], "r²SCAN+rVV10": [-0.24, 0.6, 7.4, 8.2, 8.9], "optB88-vdW": [0.0, 0.84, 4.9, 6.2, 7.1], "RPBE": [0.14, 0.94, 3.7, 5.2, 6.3], "bonds_at_the_saddle": "C–H 1.45 Å, H–O 1.16 Å", "log10_prefactor": 13.5}, {"step": "Co(acac)2* → Co(acac)* + acac*", "note": "Its top isn't a converged saddle, but is held where a learned potential's was.", "rev-vdW-DF2": [0.16, 0.1, 2.2, 3.7], "r²SCAN+rVV10": [-0.04, 0.97, 2.6, 4.3, 5.5], "optB88-vdW": [0.28, 1.38, -1.8, 0.7, 2.4], "RPBE": [0.0, 1.44, -2.4, 0.2, 2.0], "log10_prefactor": 12.8}, {"step": "Co(acac)2* → Co(acac)2(g)", "rev-vdW-DF2": [2.58, 2.58, -6.7, -1.8, 1.6], "r²SCAN+rVV10": [2.63, 2.63, -7.2, -2.3, 1.2], "optB88-vdW": [2.51, 2.51, -6.0, -1.3, 2.0], "RPBE": [-1.26, 0.0, 13.0, 13.1, 13.1], "log10_prefactor": 20.8}], "acac*": [{"step": "acac* → CH3C(O)CHC(CH2)O* + H*", "rev-vdW-DF2": [-0.12, 0.85, 5.8, 7.1, 8.1], "r²SCAN+rVV10": [-0.06, 0.93, 4.9, 6.4, 7.5], "optB88-vdW": [0.0, 0.94, 4.8, 6.3, 7.4], "RPBE": [0.15, 1.02, 3.9, 5.6, 6.8], "bonds_at_the_saddle": "C–H 1.54 Å", "log10_prefactor": 14.6}, {"step": "acac* + O* → CH3C(O)CHC(CH2)O* + OH*", "rev-vdW-DF2": [0.19, 1.08, 3.0, 4.8, 6.1], "r²SCAN+rVV10": [0.07, 1.05, 3.3, 5.0, 6.2], "optB88-vdW": [0.29, 1.1, 2.8, 4.6, 5.9], "RPBE": [0.4, 1.11, 2.6, 4.5, 5.8], "bonds_at_the_saddle": "C–H 1.50 Å, H–O 1.15 Å", "log10_prefactor": 14.3}]}, "the_precursor_alone": {"about": "One dose and purge of the precursor on the clean face at 400 °C, in rev-vdW-DF2's simulation.", "gases_given_off_less_taken_up_per_nm2": {"H2(g)": 16, "CO(g)": 9.0, "Co(acac)2(g)": -2.3, "CO2(g)": 0.14}, "left_on_each_nm2": {"C*": 14}, "one_of_its_routes": "Co(acac)2(g) → Co(s) + 4 CO(g) + 7 H2(g) + 6 C*", "steps": [{"step": "Co(acac)2(g) → Co(acac)2*", "values": "as above"}, {"step": "Co(acac)2* → Co(CH3C(O)CHC(CH2)O)(acac)* + H*", "values": "as above"}, {"step": "Co(CH3C(O)CHC(CH2)O)(acac)* → Co(acac)* + CH3C(O)CHC(CH2)O*", "values": "as above"}, {"step": "Co(acac)* → Co(CH3C(O)CHC(CH2)O)* + H*", "values": "as above"}, {"step": "Co(CH3C(O)CHC(CH2)O)* → Co* + CH3C(O)CHC(CH2)O*", "values": "as above"}, {"step": "CH3C(O)CHC(CH2)O* → CH2C(O)CHC(CH2)O* + H*", "times": "2", "values": "as above"}, {"step": "CH2C(O)CHC(CH2)O* → CH2C(O)CHC(CH)O* + H*", "times": "2", "values": "as above"}, {"step": "CH2C(O)CHC(CH)O* → CH2C(O)CHC(C)O* + H*", "times": "2", "values": "as above"}, {"step": "CH2C(O)CHC(C)O* → CC(O)CHCO* + CH2*", "times": "2", "rev-vdW-DF2": [0.73, 0.98, 3.9, 5.6, 6.8], "r²SCAN+rVV10": [1.36, 1.36, -0.2, 2.2, 3.9], "optB88-vdW": [0.77, 1.02, 3.5, 5.2, 6.5], "RPBE": [0.57, 1.0, 3.7, 5.4, 6.6], "bonds_at_the_saddle": "C–C 2.04 Å", "log10_prefactor": 14.2}, {"step": "CC(O)CHCO* → OCCHCO* + C*", "times": "2", "rev-vdW-DF2": [-0.1, 0.62, 6.8, 7.9, 8.6], "r²SCAN+rVV10": [0.21, 0.81, 4.8, 6.2, 7.2], "optB88-vdW": [-0.12, 0.62, 6.8, 7.9, 8.6], "RPBE": [0.04, 0.74, 5.5, 6.8, 7.7], "bonds_at_the_saddle": "C–C 1.92 Å", "log10_prefactor": 13.3}, {"step": "OCCHCO* → CHCO* + CO*", "times": "2", "values": "as above"}, {"step": "CHCO* → CO* + CH*", "times": "2", "values": "as above"}, {"step": "CO* → CO(g)", "times": "4", "rev-vdW-DF2": [1.79, 1.79, -2.8, 0.4, 2.6], "r²SCAN+rVV10": [1.69, 1.69, -1.8, 1.2, 3.3], "optB88-vdW": [1.71, 1.71, -2.0, 1.0, 3.2], "RPBE": [1.22, 1.22, 3.2, 5.3, 6.8], "log10_prefactor": 16.1}, {"step": "CH2* → CH* + H*", "times": "2", "rev-vdW-DF2": [-0.38, 0.19, 11.6, 11.9, 12.1], "r²SCAN+rVV10": [-0.24, 0.37, 9.7, 10.3, 10.7], "optB88-vdW": [-0.37, 0.22, 11.3, 11.6, 11.8], "RPBE": [-0.31, 0.25, 11.0, 11.4, 11.6], "bonds_at_the_saddle": "C–H 1.58 Å", "log10_prefactor": 13.5}, {"step": "CH* → C* + H*", "times": "4", "values": "as above"}, {"step": "2 H* → H2*, with no saddle by assumption", "times": "7", "values": "as above"}, {"step": "H2* → H2(g)", "times": "7", "values": "as above"}, {"step": "Co* → Co(s)", "values": "as above"}]}, "by_thermodynamics": {"about": "Each reactant's most favourable overall reaction by itself or with the film, whatever its rate, among the calculated solids and this network's gases, by rev-vdW-DF2's free energy at 300 °C.", "Co(acac)2": {"reaction": "Co(acac)2(g) → Co(s) + 9/2 C(s) + 2 CO2(g) + 7/2 CH4(g)", "electronic energy, and free energy at 200, 300 and 400 °C with each gas at 1 bar, in eV": {"rev-vdW-DF2": [-2.98, -6.06, -6.64, -7.2], "r²SCAN+rVV10": [-2.51, -5.58, -6.16, -6.72], "optB88-vdW": [-2.88, -5.96, -6.53, -7.1], "RPBE": [-3.25, -6.33, -6.91, -7.47]}, "agreement": "The functionals agree on the sign at 300 °C, where they differ by up to 0.75 eV, or 11% of its mean size."}, "O3": {"reaction": "9/4 Co(s) + O3(g) → 3/4 Co3O4(s)", "electronic energy, and free energy at 200, 300 and 400 °C with each gas at 1 bar, in eV": {"rev-vdW-DF2": [-7.45, -6.3, -6.08, -5.86], "r²SCAN+rVV10": [-9.33, -8.19, -7.96, -7.74], "optB88-vdW": [-8.06, -6.91, -6.69, -6.47], "RPBE": [-6.02, -4.87, -4.65, -4.43]}, "agreement": "The functionals agree on the sign at 300 °C, where they differ by up to 3.31 eV, or 52% of its mean size."}}, "decomposition_in_the_gas": {"method": "Single points in Gaussian bases in our DFT code, on PBE0-D3(BJ) structures, for the single steps that a search with the learned potential OrbMol-v2 found likeliest. Saddles have transition-state theory's rates, and bonds that break without one a ceiling, from rejoining at every collision. The rates are for 10 Pa of the vapour in 100 Pa of N2, and are forward ones alone, so less is lost where the products rejoin. Surfaces, chains and routes of several steps aren't counted, and can be far faster. Against 5 measured rates of silanes' and aluminium alkyls' eliminations at high pressure, the rates were off by a mean factor of 18.1 in ωB97M-V, 19.8 in PBE0-D3(BJ) and 86.0 in r²SCAN-D4. As free-energy barriers, in ωB97M-V, 8 differences between them of over 0.2 eV (0.68 on average) were 29% off, and 100% had the right sign. So ωB97M-V missed our pass mark (tenfold, with differences under 50% off and 85% right in sign). No transition metal's rate was checked, nor the slowing at low pressure. These rates aren't in the simulation.", "Co(acac)2": {"fastest_at_400_°C": "Co(acac)2 → Co(acac)(CH3) + CH3C(O)CHCO", "log10 of a ceiling on the calculated channels' forward rate per second at 200, 300 and 400 °C": {"ωB97M-V": [-13.3, -8.4, -4.9], "PBE0-D3(BJ)": [-13.6, -8.6, -5.1], "r²SCAN-D4": [-11.6, -6.2, -3.0], "ωB97M(2)": [-12.9, -8.0, -4.6]}}, "O3": {"fastest_at_400_°C": "O3 → O2 + O", "log10 of a ceiling on the calculated channels' forward rate per second at 200, 300 and 400 °C": {"ωB97M-V": [0.5, 1.8, 2.7], "PBE0-D3(BJ)": [0.5, 1.8, 2.7], "r²SCAN-D4": [-1.4, 0.2, 1.4], "ωB97M(2)": [0.3, 1.6, 2.5], "CCSD(T)": [-1.6, 0.1, 1.3]}}}}, "simulated_growth": {"about": "Simulated every 25 °C. Growth is the metal's atoms a nm² in the last cycle, and counts from 0.15. It's unlimited, as in chemical vapour deposition, if it's over 30 or if a dose of the precursor by itself still deposits over a quarter as much after 200 to 1,900 s of it, on the shared steps, which lack any traps or routes that this cycle's add. That deposit may then still be changing, by tenfold or more. What one reactant deposits otherwise is named at about that share, and etching is a net loss of the metal. Such rates assume an endless supply of gas. Self-limited growth needn't be saturated, since the cycle may clear the residues that stop a reactant by itself. A window is where growth is self-limited, the metal's share of the deposit is within 9 at.% of the film's, the precursor doesn't go on depositing with its residues, and no foreign solid is named. One is named only if it's favoured at the end of every dose (in unlimited growth, of the precursor's), among the elements and the incomplete set of compounds, nearly all binary, that were calculated. The face also has to hold over one atom a nm² of each of its foreign elements, even if only in whole ligands, so a solid may be favoured within a window too. Of several, the one that gains most for each of its atoms is named, though another may be more stable. Where the cycles swing, and no solid passes that test in all of them, one that passes it in over half of them is named. All four functionals put every checked deposition from a halide, a carbonyl or RuO4 too far uphill, by about half of its enthalpy's mean size, so a lack of growth, or etching, may be false even where they agree.", "doubt": "With O2 or O3 alone, all 12 checked published processes of Co, Cu, Ni and W gave oxides, which can't grow in these cycles, so the growth of metallic Co is probably false. With no Hubbard U, rev-vdW-DF2 forms CoO from its elements with a static energy of -1.58 eV, 32% less in size than r²SCAN+rVV10's -2.33, so it may miss an oxide. The precursor's carbon has no sink in the model's main runs, so any that stays shuts the face, and limits the growth by assumption. A lack of deposition by the precursor alone, or a window's upper end, is therefore no sign that it's stable. In the other limit, if its carbon can also become graphite with no barrier, which may be too easy, the precursor alone first goes on depositing at 150 °C in rev-vdW-DF2. Only bare C atoms and chains become graphite, so any other fragments can jam the face, and delay that by over 100 K. CoO leaves as fast as its vapour pressure in the model allows at 650 °C in RPBE. That rate is an upper bound, and the pressure can be several powers of ten off, so any etching, onset or end of growth there is unsure. Each functional takes free Co(acac)2 at its own lowest spin, with 1 unpaired electron in rev-vdW-DF2, but 3 in r²SCAN+rVV10. On the face they all began from rev-vdW-DF2's spin, so one that favours another may bind it too weakly, by up to several tenths of an eV. At 225 °C in rev-vdW-DF2 the cycles don't settle, but swing, and their mean is given. Such swings need the model's uniform layer, and may not be real. Near or below the simulated amounts of C*, DFT's layers rebuild the face or react, so their saturation is unsure, and a real face may go on reacting. Whether rev-vdW-DF2 has a window rests on which adsorbates are assumed to crowd each other.", "rev-vdW-DF2": {"outcomes": {"50 to 200 °C": "no growth of Co, with solid Co3O4 favoured", "225 °C": "self-limited growth, with solid Co3O4 favoured", "250 to 650 °C": "self-limited growth"}, "°C": [100, 150, 200, 250, 300, 350, 400], "Co in a cycle": [0, 0, 0, 2.5, 2.5, 2.5, 2.7], "Co from the precursor alone, with no sink for its carbon": [0, 0, 0, 0, 0, 0, 0], "Co from the precursor alone, if its residues can form solids, and its carbon graphite, with no barrier": [0, 0.22, 7.0, 100, 940, 5800, 26000], "where_the_layer_swings_from_cycle_to_cycle_so_that_the_last_ones'_mean_is_given": "225 °C", "C left in broken ligands by its first dose": [12, 12, 14, 14, 14, 14, 14], "at_200_°C_where_the_cycles_give_no_growth": {"left_on_each_nm2": {"O*": 16, "CoO(acac)*": 2.6}}}, "r²SCAN+rVV10": {"outcomes": {"50 to 150 °C": "no growth of Co, with solid Co3O4 favoured", "175 to 250 °C": "self-limited growth, with solid Co3O4 favoured", "275 to 650 °C": "self-limited growth"}, "°C": [100, 150, 200, 250, 300, 350, 400], "Co in a cycle": [0, 0, 1.9, 2.2, 2.4, 2.2, 1.9], "Co from the precursor alone, with no sink for its carbon": [0, 0, 0, 0, 0, 0, 0], "Co from the precursor alone, if its residues can form solids, and its carbon graphite, with no barrier": [0, 0.0071, 0.5, 5.6, 33, 21, 8.0], "C left in broken ligands by its first dose": [12, 12, 13, 12, 12, 11, 9.0], "at_150_°C_where_the_cycles_give_no_growth": {"left_on_each_nm2": {"O*": 19, "CoO(acac)*": 2.6}}}, "optB88-vdW": {"outcomes": {"50 to 225 °C": "no growth of Co, with solid Co3O4 favoured", "250 °C": "self-limited growth, with solid Co3O4 favoured", "275 to 650 °C": "self-limited growth"}, "°C": [100, 150, 200, 250, 300, 350, 400], "Co in a cycle": [0, 0, 0, 1.8, 2.5, 2.6, 2.8], "Co from the precursor alone, with no sink for its carbon": [0, 0, 0, 0, 0, 0, 0], "Co from the precursor alone, if its residues can form solids, and its carbon graphite, with no barrier": [0.017, 0.68, 18, 220, 1300, 1200, 58], "C left in broken ligands by its first dose": [11, 11, 14, 14, 13, 13, 14], "at_225_°C_where_the_cycles_give_no_growth": {"left_on_each_nm2": {"O*": 16, "CoO(acac)*": 2.6}}}, "RPBE": {"outcomes": {"50 to 525 °C": "no growth of Co, with solid Co3O4 favoured", "550 to 650 °C": "no growth of Co"}, "°C": [100, 150, 200, 250, 300, 350, 400], "Co in a cycle": [0, 0, 0, 0, 0, 0, 0], "Co from the precursor alone, with no sink for its carbon": [0, 0, 0, 0, 0, 0, 0], "Co from the precursor alone, if its residues can form solids, and its carbon graphite, with no barrier": [0, 0, 0, 0, 0, 0, 0], "C left in broken ligands by its first dose": [0, 0, 0, 0, 0, 0, 0], "at_400_°C_where_the_cycles_give_no_growth": {"left_on_each_nm2": {"O*": 9.9}}}, "rev-vdW-DF2, if every adsorbate crowds every other": {"50 to 75 °C": "no growth of Co, with solid C favoured", "100 to 650 °C": "no growth of Co, with solid Co3O4 favoured"}}, "one_simulated_cycle": {"about": "Cycle 3 of rev-vdW-DF2's simulation at 325 °C, on each nm². Only the largest amounts are given.", "doses": [{"dose": "Co(acac)2", "gases_given_off_less_taken_up": {"H2(g)": 18, "CO2(g)": 8.2, "CO(g)": 3.0, "Co(acac)2(g)": -2.5, "H2O(g)": 0.097}, "left_after_its_purge": {"C*": 14, "O*": 4.7}}, {"dose": "O3", "gases_given_off_less_taken_up": {"O2(g)": 23000000, "O3(g)": -16000000, "CO2(g)": 14}, "left_after_its_purge": {"O*": 14}}]}, "simulated_window_up_to_400_°C": {"rev-vdW-DF2": "250 to 400 °C", "r²SCAN+rVV10": "275 to 400 °C", "optB88-vdW": "275 to 400 °C", "RPBE": "none", "agreement": "The functionals disagree on whether there is one.", "rev-vdW-DF2, if every adsorbate crowds every other": "none", "what the precursor's own deposition leaves of each window if its carbon can also become graphite with no barrier": {"rev-vdW-DF2": "none", "r²SCAN+rVV10": "none", "optB88-vdW": "none"}, "caveat": "Within rev-vdW-DF2's window, a long dose of the precursor by itself favours solid C. It might go on decomposing on that solid, which the model can't show, so a real window may end far lower.", "solids_within_a_cycle": "At 325 °C rev-vdW-DF2 favours solid C after Co(acac)2, by 0.84 eV an atom; and Co3O4 after O3, by 0.82 eV an atom. The model keeps such atoms on top, for another dose to remove, so a real film may be less pure, or that solid.", "self-limited growth, without the window's other conditions": {"rev-vdW-DF2": "225 to 400 °C", "r²SCAN+rVV10": "175 to 400 °C", "optB88-vdW": "250 to 400 °C", "RPBE": "none"}}}